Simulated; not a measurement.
{"formula": "Zr2Mn2In", "space_group": "Cmmm", "property": "orbital make-up of the electronic states", "method": {"name": "r²SCAN, with Löwdin's projections of the states", "program": "our DFT code", "known_error": "In our tests on 61 crystals, our DFT code and VASP agreed within 0.05 eV on a centre and 1 point on a share nine times in ten, but another choice of orbitals often changes a share by 10 to 60% of itself, and typically moves a centre by 0.1 eV, or by 0.3 for an early metal's d and 0.7 for a metal's p."}, "notes": ["Our DFT code projects the states on free atoms' orbitals, made orthogonal by Löwdin's method, and our own script averages over energy, so counts and shares are approximate.", "A shell's centre is the mean energy of the middle 80% of its filled states, over all its element's atoms, and its marks are the means around their 10% and 90% points. Its count includes its share of the bonds, so a formally empty shell has one too.", "Energies are from the Fermi level, and states are counted down to −12 eV, or −17 for Zr 4d, In 5s and In 5p. A shell may have gaps between its marks, so its centre is a mean and needn't be a level. Weight in a distant band can pull a mark far out, and the centre too.", "Densities of states are of both spins, and are converged to about 5%, except beside narrow peaks and in dips. Those at the Fermi level are averaged over about 0.1 eV, so beside a steep edge they take in its tail.", "The rest of the states lies in shells that aren't named, such as most elements' outer s, or in no orbital, as between the atoms. Most metals' empty p shells aren't projected on, so their neighbours' counts and shares take in part of that weight.", "These states are calculated without spin–orbit coupling, which would split In 5p.", "The remaining notes are on the crystal's structure and ground state.", "r²SCAN can give a metal moments that are too large, or that the real one lacks, and can choose the wrong order.", "r²SCAN's large moments on Mn made several metals' volumes over 5% too large in our tests."], "caution": "The crystal's structure or ground state is in some doubt; see the notes after the results.", "values": {"filled_shells": {"Zr 4d": {"electrons_per_atom": 3.2, "centre_eV": -1.79, "lower_mark_eV": -4.2, "upper_mark_eV": -0.3}, "Mn 3d": {"electrons_per_atom": 5.5, "centre_eV": -3.0, "lower_mark_eV": -4.1, "upper_mark_eV": -1.3}, "In 5s": {"electrons_per_atom": 1.2, "centre_eV": -6.19, "lower_mark_eV": -8.0, "upper_mark_eV": -2.5}, "In 5p": {"electrons_per_atom": 2.5, "centre_eV": -2.75, "lower_mark_eV": -5.8, "upper_mark_eV": -0.8}}, "states_at_the_fermi_level_per_eV_per_atom": 0.83, "mean_states_per_eV_per_atom_in_ranges_from_the_fermi_level": {"−1.5 to 0 eV": 0.78, "−0.3 to 0 eV": 0.75, "0 to 0.3 eV": 0.93, "0 to 1.5 eV": 1.02}, "shares_at_the_fermi_level_percent": {"Zr 4d": 52, "Mn 3d": 26, "In 5p": 8, "In 5s": 2, "the rest": 12}, "states_at_the_fermi_level_per_eV_per_atom_of_its_element": {"Zr 4d": 1.08, "Mn 3d": 0.55, "In 5s": 0.062, "In 5p": 0.33}}, "structure": {"cell": {"a": 4.567, "b": 14, "c": 3.078}, "sites": [["Zr", "4i", 0, 0.1208, 0], ["Mn", "4j", 0, 0.2984, 0.5], ["In", "2c", 0.5, 0, 0.5]], "relaxed_in": "r²SCAN", "starting_structure": "a calculated one from the Alexandria database"}, "ground_state": {"method": "r²SCAN", "program": "our DFT code", "energy_above_hull_meV_per_atom": 129, "magnetic_order": "ferromagnetic", "kind_of_order_is_decided_in_this_method": false}, "notes_on_the_results": {"notes": ["Within 1.5 eV of the Fermi level the density of states, per eV and atom and averaged over about 0.1 eV, is highest (1.36) at +1.00 eV. Within 1.5 eV of the Fermi level it is lowest (0.57) at −0.55 eV.", "The remaining notes are on the crystal's structure and ground state.", "The crystal's relaxation moved far from the starting structure.", "Another structure of this formula, one built by analogy with a form of Zr₂Ni₂In, in space group P4/mbm, lies 61 meV per atom below the crystal.", "The magnetic order is undecided, since the lowest states are too close to rank with confidence."]}, "run_times": {"this_property": ["Our DFT code, r²SCAN single point with density of states (5 atoms, 768 k-points, 4,725-point k-mesh for the density of states, spin-polarised): 37 s on 16 vCPUs (AMD EPYC)."]}}